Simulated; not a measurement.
{"formula": "SnGeS2", "space_group": "Pmc2_1", "property": "Seebeck coefficient against doping and temperature", "of": {"carriers": "electrons"}, "method": {"name": "Boltzmann equation at a constant relaxation time, on r²SCAN's bands with spin–orbit coupling and without rVV10", "program": "The DFT code and BoltzTraP2 26.3.1", "known_error": "In our only tests with gaps over 1 eV in r²SCAN, on three oxides and TiCoSb, whose gaps reach 2.2 eV, it fell short of all 14 measured coefficients, typically by a third. Our checks add no k-points between the lines that a note describes, so a value can occasionally be off by several times what they show, above all where many bands cross near an edge, as in a supercell."}, "notes": ["Each mass is that of one parabolic band with as many electrons and the same conductivity or Seebeck coefficient. Those are of the electrons alone, and count the undoped crystal's own among them.", "The values without an axis are for grains of all orientations side by side.", "While one sign of carrier conducts, the coefficient depends on how the relaxation time changes with energy, and not on its length. The second set of values has scattering in proportion to the density of states, which in doped crystals missed measurements by more, nearly always falling short, and sometimes had the wrong sign.", "Doping only moves the Fermi level in the static crystal's bands, which is crude at 10²¹ per cm³. Phonon drag and polarons are left out, and whether the crystal can be so doped or so heated isn't calculated."], "caution": "Some of these results are doubtful; see the notes after them.", "values": {"net_doping_per_cm3": [1e+18, 1e+19, 1e+20, 1e+21], "seebeck_coefficient_microvolt_per_K": {"300 K": [-467, -276, -116, -45], "600 K": [-575, -379, -196, -84], "900 K": [-628, -447, -258, -117]}, "seebeck_coefficient_with_scattering_by_density_of_states_microvolt_per_K": {"300 K": [-373, -191, -66, -11], "600 K": [-496, -302, -133, -28], "900 K": [-546, -366, -183, -50]}, "seebeck_coefficient_by_axis_microvolt_per_K": {"a": {"300 K": [-463, -271, -110, -47], "600 K": [-570, -373, -192, -93], "900 K": [-607, -447, -260, -130]}, "b": {"300 K": [-470, -278, -114, -40], "600 K": [-570, -373, -188, -76], "900 K": [-623, -436, -246, -106]}, "c": {"300 K": [-466, -276, -121, -46], "600 K": [-583, -387, -205, -86], "900 K": [-642, -457, -268, -118]}}, "conductivity_over_relaxation_time_1e18_per_ohm_m_s": {"300 K": [0.069, 0.68, 6.1, 51], "600 K": [0.06, 0.59, 5.6, 50], "900 K": [0.057, 0.55, 5.3, 49]}, "conductivity_over_relaxation_time_by_axis_1e18_per_ohm_m_s": {"a": {"300 K": [0.045, 0.44, 3.8, 29], "600 K": [0.037, 0.37, 3.4, 30], "900 K": [0.035, 0.34, 3.3, 31]}, "b": {"300 K": [0.08, 0.79, 7.3, 51], "600 K": [0.069, 0.69, 6.5, 50], "900 K": [0.063, 0.61, 5.9, 48]}, "c": {"300 K": [0.081, 0.8, 7.2, 72], "600 K": [0.073, 0.72, 7.0, 70], "900 K": [0.071, 0.7, 6.9, 68]}}, "undoped_seebeck_coefficient_microvolt_per_K": {"600 K": -203, "900 K": -211}, "undoped_seebeck_coefficient_with_scattering_by_density_of_states_microvolt_per_K": {"600 K": null, "900 K": -159}, "undoped_seebeck_coefficient_by_axis_microvolt_per_K": {"a": {"600 K": 280, "900 K": 140}, "b": {"600 K": -388, "900 K": -394}, "c": {"600 K": -490, "900 K": -342}}, "undoped_conductivity_over_relaxation_time_1e18_per_ohm_m_s": {"600 K": 0.00017, "900 K": 0.011}, "undoped_conductivity_over_relaxation_time_by_axis_1e18_per_ohm_m_s": {"a": {"600 K": 0.00017, "900 K": 0.01}, "b": {"600 K": 0.00018, "900 K": 0.011}, "c": {"600 K": 0.00017, "900 K": 0.013}}, "undoped_carriers_of_each_sign_per_cm3": {"600 K": 1700000000000000.0, "900 K": 1.3e+17}, "fermi_level_above_the_conduction_band_bottom_eV": {"300 K": [-0.06, 0.0, 0.09, 0.34], "600 K": [-0.2, -0.08, 0.06, 0.32], "900 K": [-0.36, -0.18, 0.01, 0.3]}, "conductivity_mass_in_electron_masses": {"300 K": [0.41, 0.42, 0.46, 0.56], "600 K": [0.47, 0.47, 0.5, 0.56], "900 K": [0.51, 0.51, 0.53, 0.58]}, "seebeck_mass_in_electron_masses": {"300 K": [0.81, 0.84, 0.93, 1.5], "600 K": [0.94, 0.95, 1.0, 1.5], "900 K": [1.1, 1.1, 1.1, 1.4]}, "highest_power_factor_over_relaxation_time_1e10_W_per_m_K2_s": {"300 K": 10, "600 K": 35, "900 K": 67}, "doping_at_that_power_factor_per_cm3": {"300 K": 1e+21, "600 K": 1e+21, "900 K": 1e+21}, "seebeck_coefficient_at_that_power_factor_microvolt_per_K": {"300 K": -45, "600 K": -84, "900 K": -117}, "with_a_coefficient_of_at_least_100_microvolt_per_K": {"highest_power_factor_over_relaxation_time_1e10_W_per_m_K2_s": {"300 K": 8.3, "600 K": 30}, "doping_at_that_power_factor_per_cm3": {"300 K": 8e+19, "600 K": 6e+20}, "seebeck_coefficient_at_that_power_factor_microvolt_per_K": {"300 K": -129, "600 K": -101}}, "gap_of_these_bands_eV": 1.06}, "structure": {"cell": {"a": 3.777, "b": 4.446, "c": 10.802}, "sites": [["Sn", "2a", 0, 0.1217, 0], ["Ge", "2b", 0.5, 0.3877, 0.2381], ["S", "2a", 0, 0.262, 0.7571], ["S", "2b", 0.5, 0.273, 0.4552]], "relaxed_in": "r²SCAN+rVV10", "starting_structure": "a calculated one from the Open Quantum Materials Database"}, "ground_state": {"method": "r²SCAN+rVV10", "program": "dft", "energy_above_hull_meV_per_atom": 20, "magnetic_order": "none"}, "notes_on_the_results": {"notes": ["The undoped crystal's own electrons and holes change the coefficient by 10 μV/K or more up to 10¹⁸ per cm³ at 900 K, and the second set's often at heavier doping and lower temperature too. Those values hang on the gap, and on giving electrons and holes the same relaxation time. r²SCAN usually makes a gap too narrow. HSE06 gives these bands a gap of 1.28 eV.", "The bands have a gap of 1.06 eV, against a gap of 1.08 eV without spin–orbit coupling.", "Within 0.3 eV of their bottom, the conduction bands have minima at a point near k = (0.5, 0.11, 0) (2 valleys, in one spin–orbit branch), at a point near k = (0.5, 0.11, 0) (2 valleys, in one spin–orbit branch, 0.02 eV higher), at a point near k = (0.33, 0, 0) (2 valleys, in one spin–orbit branch, 0.03 eV higher), at a point near k = (0.34, 0, 0) (2 valleys, in one spin–orbit branch, 0.10 eV higher) and further off at other points. Here k is in the reciprocal axes of the conventional cell. Valleys with a barrier of under 15 meV between them count as one. Where the coupling parts the spins, a valley that is named for a point may lie beside it. Where two bands cross, the interpolation can make the crossing look like a valley.", "The sums count the calculated bands' states within 1.2 eV of the band edges, with BoltzTraP2's limit on the Fermi function's argument (fd._FD_XMAX) set to 60. For the second set, our script finds the mean squared velocity at each energy in bins of 0.005 meV, on up to eight randomly shifted k-meshes.", "BoltzTraP2 interpolated the bands from 1,148 k-points that symmetry leaves distinct, and misses further points near the edges by about 3 meV. The crystal's lattice planes lie up to 10.8 Å apart, so each k-point near a band edge was put on a line of 12 across the zone, at right angles to those planes. As a check, the sums were repeated with lines of half as many, and with a Fourier series that is smoother from one line to the next, each time with other random shifts. That changes the given tables of Seebeck coefficients and conductivities by 2% or less, with a coefficient's size taken as at least 86 μV/K and at most 500. Any that it changes by over 5%, or doesn't give, is null, as is an axis's coefficient wherever its conductivity is. So is any mass or power factor that rests on one, or itself changes by over 10%, or whose best doping isn't settled.", "The undoped values hang on the gap, and the coefficient above all on the assumption that electrons and holes have the same relaxation time. At 600 K they hold only for a perfect crystal, since a real one's defects can outnumber so few carriers. At 300 K so few carriers cross the gap that they aren't given.", "The highest power factor is sought among the dopings of 10¹⁷ to 10²¹ per cm³ that give the coefficient the carriers' own sign, and leave the Fermi level within 0.5 eV of the gap. At 300, 600 and 900 K it is still rising at one of those limits. At 300 and 600 K its coefficient is under 100 μV/K in size, so the carriers' own conduction of heat would leave a poor thermoelectric.", "The remaining notes are on the crystal's structure and ground state.", "At its size, the gap in r²SCAN+rVV10 is typically 20 to 40% too narrow, by our tests, and can be under half the real one."]}, "run_times": {"this_property": ["r²SCAN single point, 2 runs (8 atoms): 8 s (60 k-points) and 15 s (210 k-points) on 4 vCPUs (AMD EPYC).", "r²SCAN single point with band energies, 3 runs (8 atoms, 60 k-points): from 8 s (bands at 7 k-points) to 18 s (bands at 86 k-points) on 4 vCPUs (AMD EPYC), summing to 37 s.", "r²SCAN+SOC single point with band energies, 3 runs (8 atoms, 60 k-points): from 16 s (bands at 48 k-points) to 33 s (bands at 244 k-points) on 16 vCPUs, summing to 75 s.", "r²SCAN+SOC single point with band energies, 3 runs (8 atoms, 60 k-points): from 4.0 min (bands at 231 k-points) to 8.0 min (bands at 230 k-points) on 4 vCPUs (Intel Xeon), summing to 19 min.", "BoltzTraP2, band interpolation and Boltzmann transport, 3 runs (8 atoms, 16 bands): from 23 s (1,148 irreducible k-points) to 27 s (984 irreducible k-points) on 4 vCPUs (AMD EPYC), summing to 74 s.", "BoltzTraP2, band interpolation and search for valleys (8 atoms, 16 bands, 462 irreducible k-points): 7 s on 4 vCPUs (AMD EPYC).", "Together these used 1.7 vCPU-hours."]}}